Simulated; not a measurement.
{"formula": "RbTlPuF6", "space_group": "P-31c", "property": "orbital make-up of the electronic states", "method": {"name": "r²SCAN+U (U = 1 eV on Pu), with Löwdin's projections of the states", "program": "dft", "known_error": "We haven't tested it with a U on an f shell, and without a U another choice of orbitals often changes a share by 10 to 60% of itself, and typically moves a centre by 0.1 eV, or by 0.3 for an early metal's d and 0.7 for a metal's p."}, "notes": ["The DFT code projects the states on free atoms' orbitals, made orthogonal by Löwdin's method, and our own script averages over energy, so counts and shares are approximate.", "A shell's centre is the mean energy of the middle 80% of its filled states, over all its element's atoms, and its marks are the means around their 10% and 90% points. Its count includes its share of the bonds, so a formally empty shell has one too.", "What a shell has below the lowest energy that is counted, as in the 2s bands of N, O and F, is left out, so its count can be short.", "Energies are from the valence-band top, and states are counted down to −12 eV, or −17 for Rb 4p and Tl 6s. A shell may have gaps between its marks, so its centre is a mean and needn't be a level. Weight in a distant band can pull a mark far out, and the centre too.", "The U lowers the filled states of the shell that it acts on and raises the empty ones, so these figures depend on its size.", "In reality the 5f states of Pu are much changed by spin–orbit coupling and by correlation, which are left out, so their figures are only a rough guide.", "The shares of the highest filled and the lowest empty state are means over any states that are degenerate with them. Those within 0.3 eV can differ, since a flatter band nearby can outweigh that state.", "The rest of the states lies in shells that aren't named, such as most elements' outer s, or in no orbital, as between the atoms. Most metals' empty p shells aren't projected on, so their neighbours' counts and shares take in part of that weight.", "The d shell of Pu is wide enough to take in part of the neighbours' states, so its weight in the filled states can be too high.", "These states are calculated without spin–orbit coupling, which would split Rb 4p and Tl 6p.", "The remaining notes are on the crystal's structure and ground state.", "With spin–orbit coupling a gap in r²SCAN+U is usually too narrow, so it needn't be nearer the real one than the gap without.", "r²SCAN+U can choose the wrong magnetic order, or give one to a crystal that really has none."], "caution": "The crystal's structure or ground state is in some doubt; see the notes after the results.", "structure": {"cell": {"a": 6.943, "c": 8.974}, "sites": [["Rb", "2c", "1/3", "2/3", 0.25], ["Tl", "2b", 0, 0, 0], ["Pu", "2d", "2/3", "1/3", 0.25], ["F", "12i", 0.0714, 0.3993, 0.6226]], "relaxed_in": "r²SCAN+U (U = 1 eV on Pu)", "starting_structure": "a calculated one from the Alexandria database"}, "values": {"filled_shells": {"Rb 4p": {"electrons_per_atom": 6.0, "centre_eV": -8.68, "lower_mark_eV": -8.7, "upper_mark_eV": -8.6}, "Tl 6s": {"electrons_per_atom": 1.9, "centre_eV": -2.32, "lower_mark_eV": -4.7, "upper_mark_eV": -0.9}, "Tl 6p": {"electrons_per_atom": 0.3, "centre_eV": -3.54, "lower_mark_eV": -4.5, "upper_mark_eV": -2.1}, "Pu 6d": {"electrons_per_atom": 1.2, "centre_eV": -3.77, "lower_mark_eV": -4.8, "upper_mark_eV": -3.1}, "Pu 5f": {"electrons_per_atom": 4.7, "centre_eV": -1.21, "lower_mark_eV": -3.4, "upper_mark_eV": -0.1}, "F 2p": {"electrons_per_atom": 5.5, "centre_eV": -3.09, "lower_mark_eV": -4.1, "upper_mark_eV": -2.2}}, "shares_within_0.3_eV_of_the_valence_band_top_percent": {"Pu 5f": 74, "F 2p": 21, "Tl 6s": 3, "the rest": 2}, "shares_within_0.3_eV_of_the_conduction_band_bottom_percent": {"Pu 5f": 91, "F 2p": 7, "the rest": 2}, "shares_of_the_highest_filled_state_percent": {"Pu 5f": 71, "F 2p": 22, "Tl 6s": 5, "the rest": 2}, "shares_of_the_lowest_empty_state_percent": {"Pu 5f": 92, "F 2p": 6, "Tl 6p": 1, "the rest": 2}, "other_spins_edge_below_the_valence_band_top_eV": 0.76, "other_spins_edge_above_the_conduction_band_bottom_eV": 1.01, "top_and_bottom_have_opposite_spins": false}, "ground_state": {"method": "r²SCAN+U", "program": "dft", "energy_above_hull_meV_per_atom": 81, "magnetic_order": "ferromagnetic", "kind_of_order_is_decided_in_this_method": false}, "notes_on_the_results": {"notes": ["The highest energy at which Rb 4p holds most of the states is −8.64 eV, and the next band begins 3.75 eV above that.", "The remaining notes are on the crystal's structure and ground state.", "The ground state's moments on plutonium are the spins alone, without the orbital moments that spin–orbit coupling brings. The real moments on plutonium, and their order, may be quite different, or they may vanish.", "The magnetic order is undecided, since the lowest states are too close to rank with confidence.", "The gap depends on the order: in r²SCAN+U and on the same k-points, another state, with opposed spins and no net moment, has a gap that is 0.07 eV wider.", "An order of the f orbitals strains the crystal by up to 1.6% and shifts atoms by up to 0.04 Å, which is averaged out in the structure that is given.", "The electrons with a U may settle in several states, and this is the lowest that a search found in this cell. An order of f orbitals can distort a crystal far more here than it really does."]}, "run_times": {"this_property": ["r²SCAN+U single point with density of states (18 atoms, 48 k-points, 567-point k-mesh for the density of states, spin-polarised): 98 s on 16 vCPUs (Intel Xeon)."]}}